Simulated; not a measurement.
{"formula": "Y2W4Zn3C3", "space_group": "C2/c", "property": "electric field gradients and quadrupole couplings", "method": {"name": "r²SCAN", "program": "dft", "known_error": "In our tests on 74 crystals, 83 quadrupole couplings of various elements lay typically 10% from the measured ones, and within 25% four times in five, though small ones can be far off."}, "notes": ["The gradients are for atoms at rest. Vzz is the tensor's principal value of largest size. A coupling is the size of eQVzz/h, for the isotope's tabulated quadrupole moment Q (Stone, IAEA, INDC(NDS)-0833, 2021). A site's number counts its element's sites in the structure's order.", "Spin–orbit coupling is left out, which can move the gradients at and beside W. In our tests it moved some heavy elements' by next to nothing, and Bi's in Bi₂Se₃ by over half.", "We haven't compared a gradient at W1 and W2 with measurement, so the known error doesn't cover it."], "values": {"sites": {"Y": {"Vzz_1e21_V_per_m2": 8.48, "asymmetry": 0.44}, "W1": {"Vzz_1e21_V_per_m2": -6.82, "asymmetry": 0.43}, "W2": {"Vzz_1e21_V_per_m2": -6.55, "asymmetry": 0.37}, "Zn1": {"Vzz_1e21_V_per_m2": -6.68, "asymmetry": 0.41, "Vzz_axis": "at 89° to its shortest bond (to Zn)", "isotope": "67Zn", "quadrupole_coupling_size_MHz": 19.7, "highest_NQR_line_MHz": 5.73}, "Zn2": {"Vzz_1e21_V_per_m2": -7.31, "asymmetry": 0.38, "Vzz_axis": "at 89° to its shortest bond (to Zn)", "isotope": "67Zn", "quadrupole_coupling_size_MHz": 21.6, "highest_NQR_line_MHz": 6.3}, "C1": {"Vzz_1e21_V_per_m2": 1.37, "asymmetry": 0.32}, "C2": {"Vzz_1e21_V_per_m2": -0.99, "asymmetry": 0.28}}}, "structure": {"cell": {"a": 9.479, "b": 5.466, "c": 13.966, "beta": 103.96}, "sites": [["Y", "8f", 0.0377, 0.0802, 0.8802], ["W", "8f", 0.1111, 0.4009, 0.0784], ["W", "8f", 0.2302, 0.4242, 0.4217], ["Zn", "4e", 0, 0.4239, 0.25], ["Zn", "8f", 0.2481, 0.1589, 0.2527], ["C", "4c", 0.25, 0.25, 0], ["C", "8f", 0.0866, 0.2602, 0.5]], "relaxed_in": "r²SCAN", "starting_structure": "a calculated one from the Open Quantum Materials Database"}, "ground_state": {"method": "r²SCAN", "program": "dft", "energy_above_hull_meV_per_atom": 58, "magnetic_order": "none"}, "notes_on_the_results": {"notes": ["At Y, W1, W2, C1 and C2, a coarser mesh of k-points may change the gradient by up to a quarter, or by 0.04 × 10²¹ V/m² where it is small."]}, "run_times": {"this_property": ["r²SCAN single point with electric field gradients, 2 runs (24 atoms): 39 s (288 k-points) and 59 s (576 k-points) on 16 vCPUs (Intel Xeon)."]}}